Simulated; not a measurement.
{"material": "amorphous SiO₂/largely crystalline HfO₂ with an oxide layer of 50% Eu and 50% Lu, at 10.9×10¹⁴ cations/cm²", "family": "thinner and thicker dipole layers between amorphous silica and largely crystalline hafnia", "design": {"dopant": "Eu", "codopant": "Lu", "share": 50, "cations": 12}, "added_cations_1e14_per_cm2": {"Eu": 5.44, "Lu": 5.44}, "method": "Learned potentials made this structure. NEP89 quenched the two films, and PET-MAD relaxed them, and then, with every mass set to 25 u, melted the middle of the stack at 5000 K, held it at 3200 K for 4.5 ps, cooled it to 1400 K in 9 ps and then to 100 K, and relaxed it. r²SCAN in VASP at 420 eV (PAW, Γ point, dipole correction) then relaxed it for up to 12 steps, towards 0.12 eV/Å. Atoms tagged 0 stayed where the potentials put them, and those tagged 2 moved as one body. A threshold shift is the vacuum step of a blank, which is the same stack with a layer of HfO₂, less this stack's. The learned potential is poor for open 4f shells, so it melted Y in place of Eu, and only the DFT relaxation tells the two apart. There Eu is trivalent, with its 4f electrons held in the core, so their levels are left out of the gap. Our DFT code has no PAW file of Eu, Gd or Yb with 4f in the core, so VASP calculated these cells. The undoped ones are our DFT code's. The blank's layer has as many cations as this one. What HSE06 adds to the blank is taken from a blank with eight. No cell was tested for whether bonds still join the silica to the hafnia.", "check_against_measurements": "At this dose the method failed its check. With La, Al and Y, mean shifts from the blank were 0.37 V off, where predicting no shift gives 0.29, though the three came out in the measured order. From the stack with no layer, which wasn't the check's zero, they were 0.20 V off. The measured values were interpolated or scaled from other doses, and the other elements and quantities are unchecked at this one. No measured shift was compared for Eu. No measured shift was compared for Lu.", "limits": "There is no silicon channel, gate metal or fixed charge, and the layer was put at the interface by hand. The potentials have no explicit long-range electrostatics. PET-MAD's energies favour large dipoles more than r²SCAN's do, so it probably exaggerates differences between layers. The slab's free faces can set its gap. The melt's height is fixed by an assumed volume for each oxide, which the added thickness mostly repeats.", "note": "This is one small glass. Its step scatters from glass to glass by 0.6 to 1.2 V, depending on the layer, so only the mean of many is a prediction. A state's shares are of its weight inside VASP's PAW spheres, and another division would give other shares.", "zero_of_the_shifts": "The blank only adds HfO₂ to HfO₂, which should shift nothing, yet its vacuum step lies 0.41 ± 0.05 V from that of the stack with no layer, for an unknown cause. So the zero of these shifts is unsure by about that much, and those from the blank were mostly more negative than the measured ones.", "threshold_shift_of_all_cells_V": {"mean": -0.545, "standard_error": 0.083, "cells": 128, "mean_from_the_stack_with_no_layer": -0.135}, "r2SCAN": {"vacuum_step_hafnia_less_silica_eV": -2.201, "slab_gap_eV": 3.598, "highest_filled_state_shares": {"O": 0.88, "Si": 0.0, "Hf": 0.01, "Eu": 0.06, "Lu": 0.05}, "lowest_empty_state_shares": {"O": 0.15, "Si": 0.0, "Hf": 0.85, "Eu": 0.0, "Lu": 0.0}, "threshold_shift_V": 0.345, "largest_force_left_eV_per_angstrom": 0.269, "dopants": {"Eu": {"effective_coordination_number": 5.46, "oxygen_bond_angstrom": 2.304, "share_of_its_oxygens_on_Si": 0.21, "share_of_its_oxygens_on_Hf": 0.62}, "Lu": {"effective_coordination_number": 5.08, "oxygen_bond_angstrom": 2.169, "share_of_its_oxygens_on_Si": 0.44, "share_of_its_oxygens_on_Hf": 0.41}}, "Si_O_Si_bridges": 42, "oxygens_on_one_Si": 12, "O_O_bonds": 0}, "structure_from_the_learned_potentials": {"cell_angstrom": [10.5, 10.5, 31.0], "elements": "O O Si O O Si O Si Si O O O Si O O O O O O O O O O Si O O O O O Si Si O Si Si O O O O Si O O O O Si Si O Si Si Si O O Si Si O Si O O O Si O O O Si O Si O O Si O O O Si O O Hf O O O Hf O Hf O O O O O O Hf O O Hf O O O O O Hf O Hf O Hf O Hf O Hf Hf O Hf Hf Hf O Hf O O Hf O O Hf O Hf O Hf O O O O O O O O Hf Hf O Hf O O O O Hf O Hf O O O Eu Eu O Eu O O O O O Lu Eu O O O O Eu Eu Lu O O O O O Lu Lu O Lu Lu O O", "tags": "101110010000011110111100011001100101111000100010100000101101001000011010121221211211122112111121122211222212222121212122112212211112111222211212111111111111111111111111111111", "positions_angstrom": [[6.496, 7.663, 11.593], [4.267, 9.809, 8.973], [3.262, 0.691, 12.046], [8.432, 3.044, 11.915], [2.861, 1.899, 12.989], [1.011, 0.326, 6.925], [6.202, 9.382, 7.052], [9.936, 8.645, 12.8], [4.406, 6.244, 7.394], [1.91, 1.123, 5.824], [3.037, 5.492, 7.785], [6.726, 3.792, 5.364], [10.164, 8.204, 6.813], [1.09, 6.355, 10.181], [10.203, 10.018, 13.548], [2.417, 9.905, 12.677], [2.568, 4.778, 11.945], [7.624, 4.59, 7.783], [2.2, 8.844, 10.305], [8.7, 8.96, 11.647], [5.772, 2.353, 13.57], [2.808, 0.861, 10.496], [8.337, 10.475, 8.043], [10.288, 6.881, 9.354], [7.386, 8.302, 9.091], [1.843, 3.95, 9.51], [9.077, 7.702, 13.814], [5.408, 3.419, 7.646], [9.9, 5.67, 8.348], [2.296, 8.446, 11.867], [5.154, 7.021, 12.514], [10.489, 1.35, 7.631], [3.357, 1.663, 6.351], [1.449, 4.852, 10.822], [8.288, 2.269, 6.711], [8.126, 9.554, 19.912], [7.171, 0.309, 13.25], [9.292, 4.615, 13.85], [7.836, 7.943, 10.636], [9.252, 4.658, 5.861], [2.946, 2.609, 7.632], [0.332, 9.541, 6.2], [3.664, 7.615, 12.088], [2.288, 4.052, 7.96], [7.985, 3.82, 6.392], [8.599, 2.178, 9.347], [7.657, 2.688, 10.566], [4.647, 9.438, 7.431], [2.767, 10.102, 9.477], [0.233, 6.815, 6.178], [1.908, 10.267, 8.15], [6.268, 4.406, 8.636], [8.918, 1.454, 7.949], [4.84, 5.424, 6.028], [6.073, 1.198, 12.463], [10.433, 8.205, 8.427], [0.832, 7.922, 12.343], [6.661, 3.897, 10.09], [7.622, 9.087, 7.706], [9.011, 6.861, 10.386], [4.16, 0.255, 6.578], [5.475, 5.844, 8.603], [9.777, 3.593, 12.682], [4.175, 7.852, 7.184], [10.364, 5.351, 6.816], [8.543, 8.26, 6.653], [1.026, 4.237, 6.959], [9.254, 4.456, 15.48], [8.358, 3.097, 15.861], [4.233, 2.712, 5.434], [6.609, 1.531, 10.979], [5.255, 3.833, 6.05], [0.281, 9.702, 19.771], [6.662, 0.795, 25.575], [1.569, 2.405, 21.425], [6.665, 4.294, 25.585], [1.41, 0.793, 25.576], [0.223, 0.82, 21.963], [2.706, 9.535, 25.207], [0.693, 8.392, 16.406], [6.744, 6.182, 21.546], [9.432, 2.543, 23.816], [5.433, 0.846, 21.942], [3.502, 0.739, 18.283], [0.307, 4.414, 16.047], [9.103, 7.795, 25.628], [6.71, 6.041, 23.624], [4.471, 4.316, 19.455], [5.848, 4.273, 21.907], [6.707, 9.544, 23.618], [1.674, 6.21, 21.388], [0.337, 2.426, 19.855], [5.72, 2.413, 19.755], [8.505, 7.739, 18.068], [6.711, 2.551, 23.622], [2.594, 8.095, 20.971], [3.903, 1.137, 16.35], [1.458, 6.039, 23.624], [2.709, 2.538, 25.209], [6.662, 7.796, 25.577], [9.299, 0.812, 20.117], [8.342, 2.813, 20.345], [7.958, 9.541, 25.202], [4.178, 9.537, 23.816], [0.044, 0.792, 24.102], [7.959, 2.541, 25.206], [5.793, 4.311, 17.874], [7.959, 6.042, 25.209], [2.707, 6.036, 25.211], [0.044, 7.792, 24.103], [3.852, 7.789, 25.634], [6.775, 2.436, 21.547], [3.857, 4.287, 25.636], [7.966, 0.741, 21.701], [5.293, 7.789, 24.106], [3.385, 5.675, 20.569], [4.181, 6.039, 23.823], [1.349, 9.519, 21.512], [1.41, 7.788, 25.579], [0.047, 4.292, 24.106], [5.852, 6.075, 19.728], [6.792, 9.509, 21.47], [9.103, 0.789, 25.627], [9.43, 9.543, 23.81], [0.252, 7.783, 21.967], [3.851, 0.784, 25.629], [1.461, 2.548, 23.622], [5.461, 9.721, 19.806], [0.673, 4.276, 21.826], [2.677, 0.516, 21.222], [2.311, 4.47, 16.331], [5.298, 4.291, 24.11], [6.035, 1.342, 16.734], [4.274, 0.966, 20.097], [8.539, 0.927, 18.273], [4.183, 2.541, 23.822], [1.457, 9.54, 23.62], [9.106, 4.29, 25.629], [5.292, 0.789, 24.104], [5.436, 7.821, 21.922], [9.784, 4.332, 19.904], [1.414, 4.291, 25.584], [7.931, 7.851, 21.694], [9.431, 6.042, 23.82], [3.911, 4.0, 13.403], [7.102, 9.572, 17.852], [5.799, 7.706, 17.368], [4.303, 7.718, 19.619], [4.8, 0.245, 12.153], [8.464, 5.807, 15.987], [8.502, 5.584, 20.791], [3.26, 5.769, 15.263], [3.334, 2.98, 15.51], [7.242, 8.804, 13.737], [4.132, 7.827, 15.961], [8.734, 4.501, 18.292], [3.122, 8.239, 17.914], [0.062, 4.31, 11.47], [7.818, 9.566, 15.703], [7.363, 2.784, 18.028], [1.565, 9.697, 17.715], [1.168, 0.871, 14.106], [3.314, 2.858, 20.513], [5.472, 7.706, 13.974], [5.234, 5.457, 12.569], [0.456, 6.061, 19.822], [3.016, 4.476, 18.139], [7.325, 1.407, 15.082], [9.334, 7.825, 15.995], [1.878, 0.695, 16.099], [9.364, 7.705, 20.106], [7.122, 6.019, 17.745], [4.32, 9.953, 15.527], [0.018, 2.416, 13.458]]}, "structure_after_r2SCAN": {"cell_angstrom": [10.5, 10.5, 31.0], "elements": "O O Si O O Si O Si Si O O O Si O O O O O O O O O O Si O O O O O Si Si O Si Si O O O O Si O O O O Si Si O Si Si Si O O Si Si O Si O O O Si O O O Si O Si O O Si O O O Si O O Hf O O O Hf O Hf O O O O O O Hf O O Hf O O O O O Hf O Hf O Hf O Hf O Hf Hf O Hf Hf Hf O Hf O O Hf O O Hf O Hf O Hf O O O O O O O O Hf Hf O Hf O O O O Hf O Hf O O O Eu Eu O Eu O O O O O Lu Eu O O O O Eu Eu Lu O O O O O Lu Lu O Lu Lu O O", "tags": "101110010000011110111100011001100101111000100010100000101101001000011010121221211211122112111121122211222212222121212122112212211112111222211212111111111111111111111111111111", "positions_angstrom": [[6.506, 7.76, 11.572], [4.267, 9.809, 8.973], [3.249, 0.712, 12.027], [8.424, 3.017, 11.908], [2.84, 1.939, 12.95], [1.011, 0.326, 6.925], [6.202, 9.382, 7.052], [9.943, 8.747, 12.743], [4.406, 6.244, 7.394], [1.91, 1.123, 5.824], [3.037, 5.492, 7.785], [6.726, 3.792, 5.364], [10.164, 8.204, 6.813], [1.098, 6.378, 10.165], [10.199, 10.168, 13.391], [2.411, 9.936, 12.664], [2.55, 4.867, 11.913], [7.624, 4.59, 7.783], [2.184, 8.866, 10.295], [8.721, 9.01, 11.578], [5.795, 2.401, 13.508], [2.802, 0.883, 10.477], [8.337, 10.475, 8.043], [10.288, 6.881, 9.354], [7.386, 8.302, 9.091], [1.848, 3.95, 9.508], [9.088, 7.838, 13.786], [5.408, 3.419, 7.646], [9.9, 5.67, 8.348], [2.285, 8.479, 11.854], [5.175, 7.116, 12.472], [10.489, 1.35, 7.631], [3.357, 1.663, 6.351], [1.437, 4.875, 10.788], [8.288, 2.269, 6.711], [8.065, 9.79, 19.737], [7.195, 0.374, 13.147], [9.207, 4.796, 13.697], [7.853, 7.966, 10.614], [9.252, 4.658, 5.861], [2.946, 2.609, 7.632], [0.332, 9.541, 6.2], [3.661, 7.66, 12.072], [2.288, 4.052, 7.96], [7.985, 3.82, 6.392], [8.599, 2.178, 9.347], [7.653, 2.702, 10.545], [4.647, 9.438, 7.431], [2.768, 10.115, 9.469], [0.233, 6.815, 6.178], [1.908, 10.267, 8.15], [6.268, 4.406, 8.636], [8.918, 1.454, 7.949], [4.84, 5.424, 6.028], [6.055, 1.234, 12.4], [10.433, 8.205, 8.427], [0.824, 7.966, 12.34], [6.695, 3.945, 10.094], [7.622, 9.087, 7.706], [9.013, 6.862, 10.39], [4.16, 0.255, 6.578], [5.475, 5.844, 8.603], [9.734, 3.674, 12.646], [4.175, 7.852, 7.184], [10.364, 5.351, 6.816], [8.543, 8.26, 6.653], [1.026, 4.237, 6.959], [9.155, 4.71, 15.331], [8.299, 3.332, 15.712], [4.233, 2.712, 5.434], [6.544, 1.584, 10.909], [5.255, 3.833, 6.05], [0.176, 9.894, 19.638], [6.638, 1.01, 25.372], [1.502, 2.617, 21.217], [6.641, 4.51, 25.382], [1.387, 1.008, 25.373], [0.165, 1.042, 21.779], [2.683, 9.75, 25.004], [0.634, 8.766, 16.166], [6.707, 6.382, 21.364], [9.408, 2.758, 23.613], [5.372, 1.086, 21.767], [3.551, 1.003, 18.102], [0.193, 4.727, 15.93], [9.08, 8.01, 25.425], [6.686, 6.256, 23.42], [4.395, 4.529, 19.285], [5.79, 4.483, 21.742], [6.683, 9.76, 23.415], [1.602, 6.43, 21.196], [0.284, 2.65, 19.662], [5.66, 2.645, 19.591], [8.425, 7.922, 17.931], [6.687, 2.766, 23.418], [2.514, 8.294, 20.832], [3.905, 1.378, 16.163], [1.435, 6.254, 23.42], [2.685, 2.754, 25.006], [6.639, 8.011, 25.374], [9.238, 1.025, 19.952], [8.302, 3.024, 20.176], [7.934, 9.756, 24.999], [4.155, 9.752, 23.613], [0.021, 1.008, 23.899], [7.936, 2.756, 25.003], [5.678, 4.556, 17.678], [7.935, 6.257, 25.006], [2.684, 6.252, 25.008], [0.02, 8.007, 23.9], [3.828, 8.004, 25.43], [6.724, 2.66, 21.358], [3.833, 4.502, 25.432], [7.888, 0.962, 21.512], [5.269, 8.004, 23.903], [3.304, 5.874, 20.39], [4.158, 6.254, 23.62], [1.287, 9.726, 21.333], [1.387, 8.004, 25.376], [0.024, 4.507, 23.903], [5.824, 6.239, 19.563], [6.737, 9.726, 21.282], [9.08, 1.004, 25.424], [9.406, 9.758, 23.607], [0.18, 8.004, 21.787], [3.828, 0.999, 25.426], [1.438, 2.764, 23.419], [5.394, 9.97, 19.668], [0.612, 4.486, 21.636], [2.579, 0.722, 20.957], [2.199, 4.658, 16.187], [5.274, 4.506, 23.907], [6.077, 1.471, 16.488], [4.222, 1.2, 19.936], [8.56, 1.148, 18.101], [4.16, 2.757, 23.619], [1.433, 9.755, 23.416], [9.083, 4.505, 25.426], [5.269, 1.004, 23.9], [5.4, 8.032, 21.754], [9.714, 4.565, 19.745], [1.39, 4.507, 25.381], [7.861, 8.067, 21.462], [9.408, 6.257, 23.616], [3.944, 4.096, 13.341], [6.982, 9.827, 17.674], [5.66, 7.918, 17.264], [4.251, 7.927, 19.44], [4.787, 0.27, 12.14], [8.32, 6.038, 15.824], [8.472, 5.766, 20.706], [3.109, 5.946, 15.103], [3.318, 3.22, 15.424], [7.248, 8.885, 13.628], [3.953, 8.023, 15.789], [8.624, 4.801, 18.178], [2.989, 8.52, 17.78], [0.056, 4.301, 11.416], [7.824, 9.683, 15.559], [7.296, 3.01, 17.847], [1.464, 10.044, 17.595], [1.146, 0.987, 14.023], [3.25, 3.072, 20.34], [5.474, 7.831, 13.919], [5.323, 5.557, 12.517], [0.381, 6.295, 19.642], [2.942, 4.716, 17.976], [7.453, 1.556, 14.896], [9.303, 8.032, 15.926], [1.856, 1.053, 15.993], [9.308, 7.938, 19.925], [7.008, 6.256, 17.576], [4.164, 10.172, 15.347], [-0.057, 2.548, 13.54]]}, "run_times": ["melt and quench of 2 cells with the learned potential PET-MAD, 64 runs (174 atoms): 2,977 to 5,186 s each on 4 vCPUs (AMD EPYC, Intel Xeon).", "r²SCAN relaxation in VASP, 128 runs (174 atoms): 2,202 to 7,858 s each on 16 vCPUs (AMD EPYC, Intel Xeon).", "HSE06 single point in VASP, 4 runs (174 atoms): 1,638 to 2,605 s each on 16 vCPUs (AMD EPYC, Intel Xeon)."]}